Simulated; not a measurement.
{"formula": "ZnTiWO6", "space_group": "P-31c", "property": "electric field gradients and quadrupole couplings", "method": {"name": "r²SCAN", "program": "dft", "known_error": "In our tests on 74 crystals, 83 quadrupole couplings of various elements lay typically 10% from the measured ones, and within 25% four times in five, though small ones can be far off."}, "notes": ["The gradients are for atoms at rest. Vzz is the tensor's principal value of largest size. A coupling is the size of eQVzz/h, for the isotope's tabulated quadrupole moment Q (Stone, IAEA, INDC(NDS)-0833, 2021).", "Spin–orbit coupling is left out, which can move the gradients at and beside W. In our tests it moved some heavy elements' by next to nothing, and Bi's in Bi₂Se₃ by over half.", "We haven't compared a gradient at W with measurement, so the known error doesn't cover it.", "The remaining notes are on the crystal's structure and ground state.", "In a wide-gap oxide of Ti, V, Nb, Ta, Mo or W, the gap in r²SCAN is typically 0 to 15% below the measured edge of absorption, by our tests."], "structure": {"cell": {"a": 5.035, "c": 8.922}, "sites": [["Zn", "2b", 0, 0, 0], ["Ti", "2c", "1/3", "2/3", 0.25], ["W", "2d", "2/3", "1/3", 0.25], ["O", "12i", 0.0058, 0.3555, 0.6335]], "relaxed_in": "r²SCAN", "starting_structure": "a calculated one from the Alexandria database"}, "values": {"sites": {"Zn": {"Vzz_1e21_V_per_m2": 0.37, "asymmetry": 0.0, "Vzz_axis": "along c", "isotope": "67Zn", "quadrupole_coupling_size_MHz": 1.1, "highest_NQR_line_MHz": 0.33}, "Ti": {"Vzz_1e21_V_per_m2": 1.13, "asymmetry": 0.0, "isotope": "49Ti", "quadrupole_coupling_size_MHz": 6.74, "highest_NQR_line_MHz": 1.45}, "W": {"Vzz_1e21_V_per_m2": 10.7, "asymmetry": 0.0}, "O": {"Vzz_1e21_V_per_m2": 3.26, "asymmetry": 0.46, "isotope": "17O", "quadrupole_coupling_size_MHz": 2.02, "highest_NQR_line_MHz": 0.583}}}, "ground_state": {"method": "r²SCAN", "program": "dft", "energy_above_hull_meV_per_atom": 85, "magnetic_order": "none"}, "run_times": {"this_property": ["r²SCAN single point with electric field gradients (18 atoms, 320 k-points): 16 s on 4 vCPUs (AMD EPYC)."]}}